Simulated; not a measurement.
{"formula": "Mg3Ga3Sn", "space_group": "P6_3/m", "property": "Mössbauer parameters", "of": {"nucleus": "119Sn"}, "method": {"name": "r²SCAN", "program": "dft", "known_error": "In our tests its isomer shifts missed 27 measured ones by 0.12 mm/s on average, and its splittings were typically a quarter off, and too large for tin(II)."}, "notes": ["The parameters are for atoms at rest. Velocities are for the γ ray of 23.87 keV. The splitting has the sign of eQVzz, for the excited level's tabulated quadrupole moment Q of −132 mb (Stone, IAEA, INDC(NDS)-0833, 2021).", "The isomer shift is against CaSnO₃ or SnO₂, from the density at the nucleus by a straight line that is fitted to the measured shifts of 27 sites. How well it ranks similar crystals hasn't been tested.", "Spin–orbit coupling is left out, which can move the gradients at and beside Sn. In our tests it moved some heavy elements' by next to nothing, and Bi's in Bi₂Se₃ by over half.", "The remaining notes are on the crystal's structure and ground state.", "r²SCAN puts grey tin, the reference for Sn, about 0.1 eV per atom too far below white tin, the metal (against the real difference in Mehl et al., arXiv:2010.07168). So a metal's formation energy can be about 0.1 eV too high for each Sn atom, as our fit to measured intermetallics also finds, with a wide scatter. That changes its energy above the hull only where elemental Sn is a competing phase."], "values": {"sites": {"Sn": {"isomer_shift_mm_per_s": 2.22, "quadrupole_splitting_mm_per_s": 0.73, "Vzz_1e21_V_per_m2": -8.78, "asymmetry": 0, "Vzz_axis": "along c"}}}, "structure": {"cell": {"a": 8.276, "c": 4.749}, "sites": [["Mg", "6h", 0.4461, 0.0877, 0.25], ["Ga", "6h", 0.0311, 0.8207, 0.25], ["Sn", "2c", "1/3", "2/3", 0.25]], "relaxed_in": "r²SCAN", "starting_structure": "a calculated one from the Alexandria database"}, "ground_state": {"method": "r²SCAN", "program": "dft", "energy_above_hull_meV_per_atom": 136, "magnetic_order": "none"}, "notes_on_the_results": {"notes": ["At Sn, a coarser mesh of k-points changes the quadrupole splitting by 0.04 mm/s.", "By Löwdin's projections, Sn's valence shell holds 1.71 s and 3.65 p electrons, of which the p orbital along the axis of Vzz holds 1.38 electrons, and the two across it 1.13 each on average. These counts move charge from anions to cations, so they compare only between sites with like neighbours, and to about 0.03 electron. In our tests such counts followed large changes of a gradient, but not always those of about 10%. In a few test crystals an s electron was worth about +3.6 mm/s of shift, and a p electron −0.4."]}, "run_times": {"this_property": ["r²SCAN single point with electric field gradients, 2 runs (14 atoms): 8 s (396 k-points) and 12 s (896 k-points) on 16 vCPUs (AMD EPYC).", "r²SCAN single point (14 atoms, 396 k-points): 10 s on 16 vCPUs (AMD EPYC).", "Together these used 8.0 vCPU-minutes."]}}